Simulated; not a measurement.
{"formula": "Ag2InBi2", "space_group": "P2_1/m", "property": "relaxed structure and formation energy", "method": {"name": "r²SCAN+rVV10", "program": "dft"}, "notes": ["DFT took every step of the relaxation. No distortion of lower symmetry was looked for, except any that an order of spins or orbitals brings, so the crystal may be unstable against one.", "The values with spin–orbit coupling rest on a further run, with no atom moved. All the others leave it out.", "The hull is built from a list of measured and predicted phases of these elements, in the same method. Most of those were relaxed by a learned potential and then loosely by DFT, which in a few left the potential's cell as it was.", "In our tests the cohesive energies of 22 transition metals missed by 0.4 eV per atom on average, and a compound carries its elements' errors in proportion.", "Without spin–orbit coupling, which lowers free atoms of Tl, Pb, Bi and Po, the cohesive energy is too high.", "The states at the Fermi level are averaged over about 0.1 eV.", "A label such as Ag1 counts that element's sites, in the structure's order.", "The formation energy is relative to fcc Ag, fcc In and rhombohedral Bi.", "Our list of phases has no other structure of this formula, so none was compared."], "caution": "Some of these results are doubtful; see the notes after them.", "values": {"formation_energy_eV_per_atom": 0.066, "energy_above_hull_meV_per_atom": 105, "cohesive_energy_eV_per_atom": 2.75, "band_gap_eV": 0.0, "states_at_fermi_level_per_eV_per_atom": 0.33, "unenhanced_sommerfeld_coefficient_mJ_per_K2_per_mol_of_atoms": 0.78, "density_g_per_cm3": 9.97, "volume_Å3_per_atom": 24.93, "magnetic_order": "none", "formation_energy_with_spin_orbit_eV_per_atom": 0.076, "band_gap_with_spin_orbit_eV": 0.0, "states_at_fermi_level_with_spin_orbit_per_eV_per_atom": 0.36, "dimensions_of_bonding": 3, "is_polar": false, "nearest_neighbours_Å": {"Ag–In": 2.86, "Ag–Bi": 2.96}, "neighbours": {"Ag1": "3 In (2 at 2.88 and 1 at 3.16 Å), 3 Ag (2 at 2.94 and 1 at 2.97 Å) and 4 Bi (1 at 2.96, 1 at 3.05 and 2 at 3.14 Å)", "Ag2": "3 In (2 at 2.86 and 1 at 2.91 Å), 3 Ag (2 at 2.89 and 1 at 2.97 Å) and 4 Bi (1 at 3.06, 1 at 3.43 and 2 at 3.44 Å)", "In": "6 Ag at 2.86 to 3.16 Å and 2 Bi at 3.18 and 3.64 Å", "Bi1": "5 Ag (2 at 3.05 to 3.06 and 3 at 3.43 to 3.44 Å) and 4 Bi (2 at 3.24 and 2 at 3.35 Å)", "Bi2": "3 Ag (1 at 2.96 and 2 at 3.14 Å), 2 In at 3.18 and 3.64 Å and 4 Bi (2 at 3.24 and 2 at 3.44 Å)"}, "lowest_mixture_of_other_formulas": [{"formula": "Ag3In", "space_group": "Pmmn", "share_of_atoms": 0.533, "formation_energy_eV_per_atom": -0.063, "structure_is_by_analogy": true}, {"formula": "Bi", "share_of_atoms": 0.333}, {"formula": "InBi", "space_group": "F-43m", "share_of_atoms": 0.133, "formation_energy_eV_per_atom": -0.04, "structure_is_from": "the Materials Project"}], "energy_above_that_mixture_meV_per_atom": 105}, "structure": {"cell": {"a": 6.383, "b": 4.591, "c": 9.039, "beta": 109.75}, "sites": [["Ag", "2e", 0.0686, 0.25, 0.1068], ["Ag", "2e", 0.0807, 0.25, 0.4378], ["In", "2e", 0.0698, 0.25, 0.7576], ["Bi", "2e", 0.519, 0.25, 0.3702], ["Bi", "2e", 0.598, 0.25, 0.8979]], "relaxed_in": "r²SCAN+rVV10", "before_relaxation": {"source": "a calculated one from the Alexandria database", "space_group": "P-1", "cell": {"a": 5.012, "b": 7.27, "c": 8.015, "alpha": 71.33, "beta": 75.43, "gamma": 72.71}, "sites": [["Ag", "2i", 0.2312, 0.4391, 0.0991], ["Ag", "2i", 0.2487, 0.0859, 0.4174], ["In", "2i", 0.2469, 0.7543, 0.7607], ["Bi", "2i", 0.2633, 0.6422, 0.3831], ["Bi", "2i", 0.2714, 0.1385, 0.8741]]}}, "notes_on_the_results": {"notes": ["The crystal's relaxation began in space group P-1 with 10 atoms in the primitive cell, and ended within 0.03 Å of the higher symmetry of space group P2_1/m.", "Started from a learned potential's guess instead, DFT relaxes the crystal into another form, which isn't clearly lower.", "The InBi in the mixture lies 13 meV per atom below a measured form, which is in space group P4/nmm (COD 9008957).", "No lower state came from starting with parallel spins."], "on_the_method": {"known_error": "On compounds with a large volume per atom in our tests, it missed measured formation enthalpies by 0.06 eV per atom and volumes by 1.7% on average. Its competing phases and elements may have used any of our builds. Put on one zero, their energies agreed within 0.13 meV per atom in nine of ten, but about one magnetic run in fifty ended in another state."}}, "run_times": {"relaxation_and_ground_state": ["The learned potential PET-MAD, first guess at the structure, which DFT may not use (10 atoms): 15 s on 4 vCPUs (AMD EPYC).", "r²SCAN+rVV10 single point, 9 runs (10 atoms): from 6 s (48 k-points, spin-polarised) to 29 s (144 k-points, spin-polarised, light settings) on 16 vCPUs, summing to 2.3 min.", "r²SCAN+rVV10 relaxation, 7 runs (10 atoms): from 15 s (64 k-points, 2 steps) to 1.8 min (192 k-points, 20 steps) on 16 vCPUs, summing to 6.5 min.", "r²SCAN+rVV10 single point with band energies (10 atoms, 192 k-points, bands at 466 k-points): 37 s on 16 vCPUs (Intel Xeon).", "r²SCAN+rVV10 single point with density of states (10 atoms, 96 k-points, 768-point k-mesh for the density of states): 23 s on 16 vCPUs (Intel Xeon).", "r²SCAN+rVV10+SOC single point with density of states (10 atoms, 96 k-points, 768-point k-mesh for the density of states): 91 s on 16 vCPUs (Intel Xeon).", "Together these used 3.0 vCPU-hours."]}}